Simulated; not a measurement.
{"formula": "C16H17NO6", "space_group": "P-1", "property": "refractive index and optical absorption", "method": {"name": "r²SCAN+rVV10 by independent particles, moved to HSE06's gap, without excitons, local fields, phonons or spin–orbit coupling", "program": "dft", "known_error": "In our tests on three crystals of molecules or rare-gas atoms the refractive index was 6 to 9% too high, partly because their relaxed cells are denser than the measured ones."}, "notes": ["Local fields, which are strong in a molecule or a molecular ion, would lower the index most along its bonds, and can halve the birefringence, though they hardly changed a carbonate's.", "The onsets rest on HSE06's gap, which is too narrow in such crystals, and leave out excitons, which lower a real edge and so take back much of that error, or reverse it. In our two tests, that gap lay 0.3 and 0.4 eV above the measured edge of absorption.", "Coordinates of k are in the reciprocal axes of the conventional cell."], "caution": "Some of these results are doubtful; see the notes after them.", "values": {"refractive_index_at_long_wavelengths": 1.7, "electronic_permittivity": 2.88, "refractive_index_at_589_nm": 1.74, "refractive_index_at_589_nm_by_polarisation": {"at 20° from a": 1.6, "at 29° from b": 1.79, "at 49° from c": 1.82}, "birefringence_at_long_wavelengths": 0.19, "birefringence_at_589_nm": 0.218, "abbe_number": 22, "onset_of_direct_absorption_at_1_per_μm_eV": 3.03, "onset_above_band_gap_eV": 0.06, "onset_of_direct_absorption_at_10_per_μm_eV": 4.22, "direct_absorption_at_589_nm_per_μm": 0, "efficiency_of_an_ideal_solar_cell_0.5_μm_thick_by_direct_absorption_percent": 2.2}, "structure": {"cell": {"a": 7.154, "b": 10.274, "c": 11.607, "alpha": 115.68, "beta": 102.22, "gamma": 96.58}, "sites": [["C", "2i", 0.0406, 0.2147, 0.2731], ["C", "2i", 0.104, 0.0725, 0.2046], ["C", "2i", 0.1291, 0.3535, 0.8666], ["C", "2i", 0.1691, 0.3873, 0.9998], ["C", "2i", 0.2019, 0.4619, 0.8362], ["C", "2i", 0.2337, 0.3245, 0.369], ["C", "2i", 0.2513, 0.482, 0.3932], ["C", "2i", 0.2657, 1.0049, 0.6111], ["C", "2i", 0.2837, 0.5263, 0.0992], ["C", "2i", 0.317, 0.601, 0.9332], ["C", "2i", 0.3356, 0.5626, 0.2424], ["C", "2i", 0.3286, 0.1097, 0.2446], ["C", "2i", 0.3596, 0.6322, 0.0657], ["C", "2i", 0.3774, 0.9084, 0.6039], ["C", "2i", 0.4039, 0.0486, 0.1238], ["C", "2i", 0.4033, 0.0528, 0.3455], ["H", "2i", -0.0231, 0.2454, 0.1965], ["H", "2i", 0.0715, 0.7994, 0.6799], ["H", "2i", 0.0428, 0.2456, 0.7881], ["H", "2i", 0.1132, 0.3042, 0.0253], ["H", "2i", 0.1069, 0.9677, 0.5714], ["H", "2i", 0.1459, 0.5307, 0.4441], ["H", "2i", 0.2602, 0.3266, 0.4665], ["H", "2i", 0.3082, 0.7909, 0.5583], ["H", "2i", 0.3283, 0.1229, 0.6531], ["H", "2i", 0.3449, 0.0903, 0.0552], ["H", "2i", 0.3729, 0.6804, 0.9035], ["H", "2i", 0.3434, 0.1038, 0.4299], ["H", "2i", 0.3444, 0.9327, 0.2984], ["H", "2i", 0.3558, 0.9276, 0.0713], ["H", "2i", 0.3987, 0.5504, 0.4524], ["H", "2i", 0.4525, 0.7381, 0.144], ["H", "2i", 0.4357, 0.9206, 0.8455], ["O", "2i", -0.0008, 0.9497, 0.1308], ["O", "2i", 0.0588, 0.3055, 0.6105], ["O", "2i", 0.2082, 0.531, 0.6726], ["O", "2i", 0.2048, 0.4795, 0.2649], ["O", "2i", 0.3823, 0.2685, 0.308], ["O", "2i", 0.4795, 0.6558, 0.3269], ["N", "2i", 0.1539, 0.4301, 0.6965]], "relaxed_in": "r²SCAN+rVV10", "starting_structure": "a measured one from the Crystallography Open Database"}, "ground_state": {"method": "r²SCAN+rVV10", "program": "dft", "energy_above_hull_meV_per_atom": 303, "magnetic_order": "none"}, "notes_on_the_results": {"notes": ["Every transition is moved up by 1.08 eV, which makes the least direct gap 3.01 eV, as in HSE06. The band gap in HSE06 is 2.97 eV, and without phonons nothing is absorbed between the two.", "The transition across r²SCAN+rVV10's least direct gap, at the zone-boundary point k = (0.5, 0.5, −0.5), is forbidden or nearly so: its Kane energy 2|p|²/m is under 0.01 eV. No transition at that point up to 3.0 eV higher has a mean Kane energy of 1 eV.", "Some polarisation reaches 1 per μm at 3.02 eV, but from 3.41 to 3.62 eV none does, and only at 4.20 eV do they all. The first polarisation lies at 22° from c and the last at 32° from a, 69° apart. In between, the strongest absorption falls back to 0.05 per μm, at 3.58 eV.", "Up to 10 eV, the mean ε₂, smoothed by 0.1 eV, has 5 peaks, of which the lowest in energy and the most prominent are 2.3 at 4.4 eV, 1.3 at 5.4 eV, 3.4 at 6.6 eV and 1.3 at 8.3 eV.", "Sunlight (AM1.5G) offers 2.0 mA/cm² above the band gap of 2.97 eV, of which a film 500 nm thick on a mirror, with no reflection at its front, absorbs 0.9. With only the radiative loss of a perfect absorber with that gap, a film's efficiency would be 2.2%.", "A weaker band lies below the main absorption, and the onset at 1 per μm may be either's.", "The remaining notes are on the crystal's structure and ground state.", "Its volume ends 9% smaller than in the measured structure from which it began. The calculation leaves out thermal and zero-point expansion.", "In our tests on crystals of molecules, so narrow a gap in r²SCAN+rVV10 was typically 25 to 40% narrower than HSE06's, which may itself be too narrow."]}, "run_times": {"this_property": ["HSE06 single point with band energies (80 atoms, 12 k-points, bands at 4 k-points): 30 s on 32 vCPUs (Intel Xeon).", "r²SCAN+rVV10 single point with independent-particle optics (80 atoms, 36 k-points, 306 bands, k·p interpolation between the k-points): 32 s on 16 vCPUs (AMD EPYC).", "r²SCAN+rVV10 single point with independent-particle optics (80 atoms, 36 k-points, 1 k-point for the optics, 102 empty bands): 66 s on 16 vCPUs (Intel Xeon).", "Together these used 42 vCPU-minutes."]}}